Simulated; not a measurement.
{"formula": "PrOs4Sb12", "space_group": "Im-3", "property": "phonon-limited electrical resistivity", "method": {"name": "An attempt at harmonic phonons and their coupling to the electrons by linear response in r²SCAN, without spin–orbit coupling", "program": "our DFT code", "known_error": "In our tests, several metals that have been made had an imaginary phonon in PBEsol, and of the 48 that didn't, three had one in r²SCAN."}, "notes": ["The remaining notes are on the crystal's structure and ground state.", "Pr is calculated as trivalent, with its 4f electrons held in the core, so their moment and levels are left out. Its PAW file is pslibrary's, regenerated with an added f projector that was set by agreement with VASP.", "The ground state's values with spin–orbit coupling are our DFT code's without it, plus the changes that VASP finds in r²SCAN, since our DFT code can't add it with our PAW files that hold 4f electrons in the core."], "structure": {"cell": {"a": 9.365}, "sites": [["Pr", "2a", 0, 0, 0], ["Os", "8c", 0.25, 0.25, 0.25], ["Sb", "24g", 0, 0.1567, 0.34]], "relaxed_in": "r²SCAN", "starting_structure": "a calculated one from the Materials Project"}, "values": {"resistivity_300K_microohm_cm": null}, "ground_state": {"method": "r²SCAN", "program": "our DFT code", "energy_above_hull_meV_per_atom": 0, "magnetic_order_without_4f_moments": "none"}, "notes_on_the_results": {"notes": ["No value is given. In r²SCAN it has an imaginary harmonic phonon, of 1.6i meV at q = (0.5, 0.5, 0) in the reciprocal axes of the cell that is given, which is small enough to be an error of the meshes or the functional. In that phonon, Pr has 84% of the atoms' mean square displacement and Sb 15%. Of the mean square motion between Pr and its nearest neighbours (Sb), 24% is along the bonds and the rest across them. No larger mesh was tried, by our limits on a calculation's memory and time. Spin–orbit coupling is left out, which may matter with Os.", "The remaining notes are on the crystal's structure and ground state.", "The ground state's Fermi level lies about 0.6 eV below a gap of about 0.4 eV, with 1 hole between them for every 17 atoms."]}, "run_times": {"this_property": ["Our DFT code, r²SCAN single point, 2 runs (17 atoms): 10 s (3×3×3 k-mesh) and 23 s (6×6×6 k-mesh) on 4 vCPUs (AMD EPYC).", "Our DFT code, r²SCAN relaxation (17 atoms, 5×5×5 k-mesh, 2 steps): 9 s on 16 vCPUs (AMD EPYC).", "Our DFT code, r²SCAN DFPT electron–phonon coupling with its ground state, Boltzmann resistivity and Eliashberg equations, completed despite an imaginary phonon (17 atoms, 4×4×4 k-mesh, 2×2×2 q-mesh, 10×10×10 fine k- and q-mesh): 22 min on 60 vCPUs (Intel Xeon).", "Together these used 22 vCPU-hours."]}}